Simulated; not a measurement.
{"formula": "TaRhTe4", "space_group": "Pmn2_1", "property": "one free layer's structure and bands, and the energy to peel it off the crystal", "method": {"name": "r²SCAN+rVV10", "program": "dft", "known_error": "In our tests its exfoliation energies lay within the wide scatter of measurements for three crystals and 35% under the one measurement for a fourth, and of gapless layers only graphene has been compared, whose work function it put 0.3 eV too low."}, "notes": ["The layer's values leave out spin–orbit coupling.", "The shortest contact between the crystal's layers is Te–Te.", "The layer was relaxed with about 14 Å of vacuum between its images, keeping its symmetry, and wasn't tested for distortions or unstable vibrations. Its cell is converged to about 0.3% by its stress, with any steps made between relaxations in fixed cells.", "The space group and the ground state are the bulk crystal's, as are the sizes of the errors in the later notes, though their warnings about the method hold for the layer too."], "values": {"exfoliation_energy_meV_per_Å2": 23.3, "exfoliation_energy_meV_per_atom": 93, "layer_band_gap_eV": 0.0, "layer_work_function_eV": 4.63, "layer_magnetic_order": "none", "layer_thickness_between_outermost_nuclei_Å": 3.97, "layer_strain_when_freed_percent": {"least": -0.7, "greatest": -0.5}, "layer_spacing_in_the_crystal_Å": 6.66, "shortest_contact_between_layers_Å": 3.83}, "structure": {"free_layer": {"layer_group_in_its_standard_setting": "p2_1/m11", "cell": {"a": 3.76, "b": 12.584, "gamma": 90.0}, "columns": ["element", "x", "y", "height_Å"], "atoms": [["Rh", 0.75, 0.3569, -0.031], ["Rh", 0.25, 0.6431, 0.031], ["Ta", 0.75, 0.841, -0.097], ["Ta", 0.25, 0.159, 0.097], ["Te", 0.25, 0.7845, -1.986], ["Te", 0.25, 0.3014, -1.85], ["Te", 0.75, 0.0431, -1.48], ["Te", 0.75, 0.5425, -1.326], ["Te", 0.25, 0.4575, 1.326], ["Te", 0.25, 0.9569, 1.48], ["Te", 0.75, 0.6986, 1.85], ["Te", 0.75, 0.2155, 1.986]], "relaxed_in": "r²SCAN+rVV10"}, "bulk_crystal": {"cell": {"a": 3.778, "b": 12.67, "c": 13.324}, "sites": [["Rh", "2a", 0, 0.0343, 0], ["Rh", "2a", 0, 0.2516, 0.4927], ["Ta", "2a", 0, 0.5534, 0.0035], ["Ta", "2a", 0, 0.7679, 0.4921], ["Te", "2a", 0, 0.0652, 0.3987], ["Te", "2a", 0, 0.1762, 0.8505], ["Te", "2a", 0, 0.3507, 0.1064], ["Te", "2a", 0, 0.3916, 0.645], ["Te", "2a", 0, 0.5655, 0.3915], ["Te", "2a", 0, 0.693, 0.856], ["Te", "2a", 0, 0.848, 0.0935], ["Te", "2a", 0, 0.9108, 0.6369]], "relaxed_in": "r²SCAN+rVV10", "starting_structure": "a calculated one from the Materials Project"}}, "ground_state": {"method": "r²SCAN+rVV10", "program": "dft", "energy_above_hull_meV_per_atom": 0, "magnetic_order": "none"}, "notes_on_the_results": {"notes": ["The layer's bands touch or nearly do, so in this method any gap is under 0.05 eV."]}, "run_times": {"this_property": ["r²SCAN+rVV10 single point, 15 runs: from 14 s (12 atoms, 75 k-points, cell with vacuum) to 2.9 min (12 atoms, 75 k-points, spin-polarised, cell with vacuum) on 16 vCPUs (AMD EPYC), summing to 30 min.", "r²SCAN+rVV10 relaxation in a fixed cell, 4 runs (12 atoms, 75 k-points, cell with vacuum): from 27 s (4 steps) to 34 s (5 steps) on 16 vCPUs (AMD EPYC), summing to 2.1 min.", "r²SCAN+rVV10 single point with band energies, 3 runs (12 atoms, 75 k-points, cell with vacuum): from 31 s (bands at 39 k-points) to 33 s (bands at 48 k-points) on 16 vCPUs (AMD EPYC), summing to 96 s.", "Together these used 9.1 vCPU-hours."]}}